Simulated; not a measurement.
{"formula": "CaMgPd2", "space_group": "P4/mmm", "property": "Bader charges", "method": {"name": "r²SCAN, with Bader's analysis of the density", "program": "our DFT code", "known_error": "In our tests on over 100 crystals, our DFT code's and VASP's mean charges of an element differed by 0.01 e in the median, and by about 0.3 e at most, in perchlorates, where our DFT code's match a calculation with all the electrons."}, "notes": ["A Bader charge is not an oxidation state: in a salt it's usually smaller, and in an alloy it also counts how the atoms share the space.", "Our own script averages the atoms' charges, and gives any maximum of the density on a bond between two like atoms of a non-metal or metalloid to those atoms.", "Electrons between the atoms, as in an electride, count as an atom's unless the density has a maximum there."], "values": {"mean_charges_e": {"Ca": 1.31, "Mg": 1.57, "Pd": -1.44}, "mean_basin_volumes_Å3": {"Ca": 13.2, "Mg": 5.8, "Pd": 27.5}}, "structure": {"cell": {"a": 3.296, "c": 6.816}, "sites": [["Ca", "1a", 0, 0, 0], ["Mg", "1b", 0, 0, 0.5], ["Pd", "2h", 0.5, 0.5, 0.2839]], "relaxed_in": "r²SCAN", "starting_structure": "a calculated one from the Alexandria database"}, "ground_state": {"method": "r²SCAN", "program": "our DFT code", "energy_above_hull_meV_per_atom": 50, "magnetic_order": "none"}, "run_times": {"this_property": ["Our DFT code, r²SCAN single point with Bader charges (4 atoms, 2,744 k-points): 16 s on 4 vCPUs (AMD EPYC)."]}}